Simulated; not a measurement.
{"formula": "Y2PdSi2", "space_group": "C2/m", "property": "orbital make-up of the electronic states", "method": {"name": "r²SCAN, with Löwdin's projections of the states", "program": "our DFT code", "known_error": "In our tests on 61 crystals, our DFT code and VASP agreed within 0.05 eV on a centre and 1 point on a share nine times in ten, but another choice of orbitals often changes a share by 10 to 60% of itself, and typically moves a centre by 0.1 eV, or by 0.3 for an early metal's d and 0.7 for a metal's p."}, "notes": ["Our DFT code projects the states on free atoms' orbitals, made orthogonal by Löwdin's method, and our own script averages over energy, so counts and shares are approximate.", "A shell's centre is the mean energy of the middle 80% of its filled states, over all its element's atoms, and its marks are the means around their 10% and 90% points. Its count includes its share of the bonds, so a formally empty shell has one too.", "Energies are from the Fermi level, and states are counted down to −12 eV, or −17 for Y 4d and Si 3p. A shell may have gaps between its marks, so its centre is a mean and needn't be a level. Weight in a distant band can pull a mark far out, and the centre too.", "Densities of states are of both spins, and are converged to about 5%, except beside narrow peaks and in dips. Those at the Fermi level are averaged over about 0.1 eV, so beside a steep edge they take in its tail.", "The rest of the states lies in shells that aren't named, such as most elements' outer s, or in no orbital, as between the atoms. Most metals' empty p shells aren't projected on, so their neighbours' counts and shares take in part of that weight.", "The d shell of Y is wide enough to take in part of the neighbours' states, so its weight in the filled states and at the Fermi level can be too high.", "The remaining notes are on the crystal's structure and ground state.", "r²SCAN can give a metal moments that are too large, or that the real one lacks, and can choose the wrong order."], "values": {"filled_shells": {"Y 4d": {"electrons_per_atom": 2.1, "centre_eV": -2.3, "lower_mark_eV": -6.8, "upper_mark_eV": -0.3}, "Pd 4d": {"electrons_per_atom": 9.2, "centre_eV": -3.72, "lower_mark_eV": -5.0, "upper_mark_eV": -2.0}, "Si 3p": {"electrons_per_atom": 3.0, "centre_eV": -2.86, "lower_mark_eV": -5.6, "upper_mark_eV": -0.8}}, "states_at_the_fermi_level_per_eV_per_atom": 0.39, "mean_states_per_eV_per_atom_in_ranges_from_the_fermi_level": {"−1.5 to 0 eV": 0.55, "−0.3 to 0 eV": 0.52, "0 to 0.3 eV": 0.34, "0 to 1.5 eV": 0.44}, "shares_at_the_fermi_level_percent": {"Y 4d": 56, "Si 3p": 25, "Pd 4d": 11, "the rest": 8}, "states_at_the_fermi_level_per_eV_per_atom_of_its_element": {"Y 4d": 0.55, "Pd 4d": 0.21, "Si 3p": 0.24}}, "structure": {"cell": {"a": 10.5, "b": 4.253, "c": 10.155, "beta": 118.2}, "sites": [["Y", "4i", 0.0041, 0, 0.3239], ["Y", "4i", 0.188, 0, 0.1044], ["Pd", "4i", 0.2724, 0, 0.6403], ["Si", "4i", 0.3666, 0, 0.4374], ["Si", "4i", 0.4869, 0, 0.1154]], "relaxed_in": "r²SCAN", "starting_structure": "a calculated one from the Alexandria database"}, "ground_state": {"method": "r²SCAN", "program": "our DFT code", "energy_above_hull_meV_per_atom": 5, "magnetic_order": "ferromagnetic"}, "notes_on_the_results": {"notes": ["Within 1.5 eV of the Fermi level the density of states, per eV and atom and averaged over about 0.1 eV, is highest (0.71) at the lower end of that range. Within 1.5 eV of the Fermi level it is lowest (0.32) at +0.20 eV."]}, "run_times": {"this_property": ["Our DFT code, r²SCAN single point with density of states (10 atoms, 9×9×9 k-mesh, 17×17×17 k-mesh for the density of states, spin-polarised): 3.1 min on 16 vCPUs (AMD EPYC)."]}}